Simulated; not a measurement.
{"formula": "Mn2Rh6B", "space_group": "Fm-3m", "property": "plasma frequency and Fermi velocity", "method": {"name": "r²SCAN", "program": "The DFT code and BoltzTraP2 26.3.1", "known_error": "In our tests on 28 metals, its plasma frequencies missed the measured ones by 13% in the median and were mostly too high, most of all in the magnets Fe and FeSn, at 1.7 and 2.6 times the measured."}, "notes": ["BoltzTraP2 interpolated the bands from 10625 irreducible k-points. The sums over the Fermi surface are at 300 K, without spin–orbit coupling, averaged over magnetic domains. The plasma frequency is Drude's, unscreened. All electrons are taken to have one mean free path λ, which isn't calculated. Correlations that make electrons heavier are left out.", "These are the figures of the magnetic order that is given, and can change much with that order.", "The remaining notes are on the crystal's structure and ground state.", "r²SCAN can give a metal moments that are too large, or that the real one lacks, and can choose the wrong order."], "caution": "The crystal's structure or ground state is in some doubt; see the notes after the results.", "structure": {"cell": {"a": 7.839}, "sites": [["Mn", "8c", 0.25, 0.25, 0.25], ["Rh", "24e", 0.2594, 0, 0], ["B", "4a", 0, 0, 0]], "relaxed_in": "r²SCAN", "starting_structure": "a calculated one from the Open Quantum Materials Database"}, "values": {"plasma_frequency_eV": 4.02, "rms_fermi_velocity_1e5_m_per_s": 3.38, "resistivity_times_mean_free_path_1e-16_ohm_m2": 11.1}, "ground_state": {"method": "r²SCAN", "program": "dft", "energy_above_hull_meV_per_atom": 13, "magnetic_order": "antiferromagnetic"}, "notes_on_the_results": {"notes": ["On their own k-mesh, these sums have 0.73 states per eV and atom at the Fermi level.", "The remaining notes are on the crystal's structure and ground state.", "In its magnetic order, a distortion strains the crystal by up to 0.5%, which is averaged out in the structure that is given."]}, "run_times": {"this_property": ["r²SCAN single point with band energies, 69 runs (18 atoms, 512 k-points, spin-polarised): from 35 s (bands at 40 k-points) to 89 s (bands at 299 k-points) on 16 vCPUs (AMD EPYC), summing to 69 min.", "BoltzTraP2, band interpolation and Boltzmann transport, 5 runs (18 atoms): from 7 s (30 bands, 100 irreducible k-points) to 31 s (30 bands, 1,443 irreducible k-points) on 4 vCPUs (Intel Xeon), summing to 74 s.", "BoltzTraP2, band interpolation and Boltzmann transport, 2 runs (18 atoms, 30 bands): 1.9 min (3,888 irreducible k-points) and 12 min (10,625 irreducible k-points) on 32 vCPUs.", "Together these used 26 vCPU-hours."]}}